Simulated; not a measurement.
{"formula": "ScMnSb2", "space_group": "P4/nmm", "property": "Bader charges", "method": {"name": "r²SCAN, with Bader's analysis of the density", "program": "our DFT code", "known_error": "In our tests on over 100 crystals, our DFT code's and VASP's mean charges of an element differed by 0.01 e in the median, and by about 0.3 e at most, in perchlorates, where our DFT code's match a calculation with all the electrons."}, "notes": ["Sites are numbered by element in the order of the structure's list, and are given only where an element's atoms differ by 0.05 e or more.", "A Bader charge is not an oxidation state: in a salt it's usually smaller, and in an alloy it also counts how the atoms share the space.", "Our own script averages the atoms' charges, and gives any maximum of the density on a bond between two like atoms of a non-metal or metalloid to those atoms.", "Electrons between the atoms, as in an electride, count as an atom's unless the density has a maximum there.", "The values leave out spin–orbit coupling.", "The remaining notes are on the crystal's structure and ground state.", "r²SCAN can give a metal moments that are too large, or that the real one lacks, and can choose the wrong order."], "caution": "The crystal's structure or ground state is in some doubt; see the notes after the results.", "values": {"mean_charges_e": {"Sc": 1.52, "Mn": 0.46, "Sb": -0.99}, "charges_of_unlike_sites_e": {"Sb1": -0.59, "Sb2": -1.39}, "mean_basin_volumes_Å3": {"Sc": 12.7, "Mn": 15.7, "Sb": 30.5}}, "structure": {"origin_choice": 2, "cell": {"a": 4.19, "c": 10.203}, "sites": [["Sc", "2c", 0.25, 0.25, 0.2742], ["Mn", "2a", 0.75, 0.25, 0], ["Sb", "2b", 0.75, 0.25, 0.5], ["Sb", "2c", 0.25, 0.25, 0.8181]], "relaxed_in": "r²SCAN", "starting_structure": "a calculated one from the Alexandria database"}, "ground_state": {"method": "r²SCAN", "program": "our DFT code", "energy_above_hull_meV_per_atom": 119, "magnetic_order": "antiferromagnetic", "kind_of_order_is_decided_in_this_method": false}, "notes_on_the_results": {"notes": ["The remaining notes are on the crystal's structure and ground state.", "The magnetic order is undecided, since the lowest states are too close to rank with confidence."]}, "run_times": {"this_property": ["Our DFT code, r²SCAN single point with Bader charges (16 atoms, 288 k-points, spin-polarised): 32 s on 16 vCPUs (Intel Xeon)."]}}